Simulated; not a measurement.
{"formula": "AlSbTe3", "space_group": "P2_1/m", "property": "refractive index and optical absorption", "method": {"name": "r²SCAN with spin–orbit coupling, by independent particles, with the shift that would give HSE06's gap without the coupling, and without excitons, local fields or phonons", "program": "dft"}, "notes": ["Optical spectrum by independent particles, in the DFT code with r²SCAN and spin–orbit coupling, on the structure that r²SCAN+rVV10 relaxed, without excitons, local fields or phonons. Each transition is smeared by 0.1 eV, which limits how well an onset is placed.", "The remaining notes are on the crystal's structure and ground state.", "Without spin–orbit coupling, a narrow gap in r²SCAN+rVV10 of a compound of Sb, Te, Hg or Tl can be too wide as well as too narrow."], "caution": "Some of these results are doubtful; see the notes after them.", "structure": {"cell": {"a": 8.065, "b": 4.054, "c": 10.854, "beta": 92.08}, "sites": [["Al", "2e", 0.046, 0.25, 0.3838], ["Sb", "2e", 0.2884, 0.25, 0.9284], ["Te", "2e", 0.4933, 0.25, 0.1766], ["Te", "2e", 0.7756, 0.25, 0.521], ["Te", "2e", 0.9976, 0.25, 0.1515]], "relaxed_in": "r²SCAN+rVV10", "starting_structure": "a calculated one from the Alexandria database"}, "values": {"refractive_index_at_589_nm": null, "onset_of_direct_absorption_at_1_per_μm_eV": null}, "ground_state": {"method": "r²SCAN+rVV10", "program": "dft", "energy_above_hull_meV_per_atom": 113, "magnetic_order": "none"}, "notes_on_the_results": {"notes": ["Since the unshifted direct gap with the coupling is so narrow, none of the figures in these notes is given as a value.", "Every transition is moved up by 0.19 eV, which without the coupling would make the least direct gap 0.35 eV, as in HSE06. The coupling narrows r²SCAN's least direct gap by 0.01 eV, to 0.15 eV, which the shift makes 0.34 eV. It narrows r²SCAN's band gap by 0.04 eV, and the same change turns the 0.27 eV in HSE06 into 0.24 eV.", "Averaged over polarisations, absorption reaches 1 per μm (10⁴ cm⁻¹) at 0.99 eV, which is 0.76 eV above the band gap of 0.24 eV, and 10 per μm at 1.49 eV. At 589 nm (2.10 eV) it is 40 per μm. Direct absorption that is under 1 per μm, but can still matter in a thick piece, begins at the least direct gap of 0.34 eV.", "Some polarisation reaches 1 per μm at 0.74 eV, and at 1.17 eV all of them do, a spread of 0.44 eV. The first polarisation lies nearly perpendicular to the bc plane and the last at 6° from c, 86° apart. In between, the strongest absorption falls back to 0.97 per μm, at 0.94 eV.", "Up to 7 eV, the mean ε₂, smoothed by 0.1 eV, has peaks of 14 at 2.0 eV and 13 at 3.0 eV.", "With the ions held, the mean permittivity is 13.49 in the static limit, for a long-wave index of 3.67 and a birefringence of 0.974. At 589 nm the mean refractive index is 3.71 (3.72 along b, 3.90 at 30° from a and 3.66 at 28° from c), with a birefringence of 0.232. That photon's energy lies above the direct gap, so the index there is the real part of a complex one, and can change fast with the wavelength. The mean index doesn't rise from 656 nm to 486, where it is 4.29 and 3.16, so it has no Abbe number.", "Sunlight (AM1.5G) offers 69.0 mA/cm² above the band gap of 0.24 eV, of which a film 500 nm thick on a mirror, with no reflection at its front, absorbs 56.6 by direct transitions. With only the radiative loss of a perfect absorber with that gap, the film's efficiency would be 1.9%.", "Without the coupling, by the same functional and shift, absorption would reach 1 per μm at 1.01 eV, which is 0.74 eV above its band gap of 0.27 eV; the spread between polarisations would be 0.47 eV; at 589 nm the absorption would be 39 per μm and the index 3.85; the film's efficiency would be 2.5%.", "Local fields would lower the index and the absorption most for light polarised perpendicular to its layers. The shift exceeds the unshifted direct gap with the coupling, so the strength of the absorption near the edge is uncertain. With the coupling the unshifted direct gap is under 0.15 eV. In this sum one k-point at so narrow a gap stands for its whole cell of the mesh, or is missed, so the absorption near the edge and the permittivity can be out several times over.", "The remaining notes are on the crystal's structure and ground state.", "Spin–orbit coupling takes the ground state's density of states at the Fermi level from 0.00 to 0.05 per eV per atom."], "on_the_method": {"known_error": "Our tests don't cover a spectrum that fails its checks."}}, "run_times": {"this_property": ["r²SCAN single point, 2 runs (10 atoms): 6 s (30 k-points) and 14 s (120 k-points) on 4 vCPUs (AMD EPYC).", "r²SCAN single point with band energies (10 atoms, 72 k-points, bands at 120 k-points): 15 s on 16 vCPUs (AMD EPYC).", "r²SCAN single point with band energies, 2 runs (10 atoms, 72 k-points): 21 s (bands at 37 k-points) and 22 s (bands at 26 k-points) on 4 vCPUs (AMD EPYC).", "HSE06 single point with band energies, 4 runs (10 atoms, 48 k-points): from 22 s (bands at 6 k-points) to 37 s (bands at 10 k-points) on 16 vCPUs (AMD EPYC), summing to 2.1 min.", "r²SCAN+SOC single point with band energies (10 atoms, 48 k-points, with a search for the band edges over many further k-points): 17 s on 16 vCPUs (AMD EPYC).", "r²SCAN+SOC ground state and band symmetries (10 atoms, 96 k-points): 2.9 min on 16 vCPUs (AMD EPYC).", "r²SCAN+SOC single point with independent-particle optics (10 atoms, 108 k-points, 864-point k-mesh for the optics, 254 bands): 6.5 min on 16 vCPUs (AMD EPYC).", "r²SCAN single point with independent-particle optics (10 atoms, 108 k-points, 864-point k-mesh for the optics, 127 bands): 50 s on 16 vCPUs (AMD EPYC).", "r²SCAN single point with independent-particle optics (10 atoms, 100 k-points, 50-point k-mesh for the optics, 127 bands, k·p interpolation between the k-points): 67 s on 4 vCPUs (AMD EPYC).", "Together these used 3.6 vCPU-hours."]}}